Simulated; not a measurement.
{"formula": "C14H8AgN5", "space_group": "C2/c", "property": "surface energy and band edges", "of": {"face": "(1 1 0)", "termination": "Ag, with N at 0.60 Å, H at 0.85 Å and N at 1.05 Å beneath it as cut"}, "method": {"name": "r²SCAN+rVV10 on a slab, with HSE06 for the band edges that are marked so", "program": "dft", "known_error": "In our tests on ten faces, ionisation energies were on average 0.4 eV off in HSE06 and 0.8 in r²SCAN, and up to 1.1 and 1.7 too low (MgO), and seven faces' affinities 0.3 and 0.4 eV off on average, and up to 0.9 and 1.2; the surface energy is untested."}, "notes": ["Layers, chains or molecules can stay where the learned potential left them, with forces under the limit, so the outer atoms' moves are unsure.", "The cut isn't flat, but goes round some atoms.", "The cut breaks 4.4 Ag–N (2.20 to 2.70 Å) bonds per nm², for the two new faces together.", "The slab is bare and stoichiometric. A learned potential (PET-OMat) chose its cut and starting positions, from which r²SCAN+rVV10 relaxed it, with its middle held. A reconstruction may have been missed.", "The remaining notes are on the crystal's structure and ground state.", "The gap in r²SCAN+rVV10 is typically 20 to 30% too narrow, by our tests."], "caution": "Some of these results are doubtful; see the notes after them.", "values": {"surface_energy_J_per_m2": 0.26, "ionisation_energy_eV": 5.37, "electron_affinity_eV": 3.66, "ionisation_energy_hse06_eV": 6.02, "electron_affinity_hse06_eV": 3.31, "gap_at_face_eV": 1.72, "tensile_surface_stress_averaged_over_directions_N_per_m": 0.3, "outer_atoms_move_out_from_slab_middle_A": {"Ag": -0.65}}, "structure": {"cell": {"a": 7.148, "b": 16.856, "c": 9.928, "beta": 97.48}, "sites": [["Ag", "4e", 0, 0.0736, 0.25], ["C", "4e", 0, 0.7605, 0.25], ["C", "4e", 0, 0.8436, 0.25], ["C", "8f", 0.0608, 0.4285, 0.3156], ["C", "8f", 0.0978, 0.359, 0.3914], ["C", "8f", 0.145, 0.4982, 0.3695], ["C", "8f", 0.1601, 0.2802, 0.8101], ["C", "8f", 0.2185, 0.3621, 0.512], ["C", "8f", 0.2382, 0.0037, 0.5081], ["N", "4e", 0, 0.9126, 0.25], ["N", "8f", 0.1999, 0.0707, 0.4376], ["N", "8f", 0.2045, 0.1863, 0.1419], ["H", "8f", 0.0326, 0.303, 0.3588], ["H", "8f", 0.1239, 0.4457, 0.8171], ["H", "8f", 0.1715, 0.0499, 0.9648], ["H", "8f", 0.2523, 0.3091, 0.5718]], "relaxed_in": "r²SCAN+rVV10", "starting_structure": "a measured one from the Crystallography Open Database", "slab": {"atoms": 168, "thickness_A": 19.6, "surface_cell": {"a": 9.15, "b": 9.93, "gamma": 87.1}}}, "ground_state": {"method": "r²SCAN+rVV10", "program": "dft", "energy_above_hull_meV_per_atom": 308, "magnetic_order": "none"}, "notes_on_the_results": {"notes": ["The surface stress isn't converged with thickness: a thinner slab gives 0.1 N/m.", "The remaining notes are on the crystal's structure and ground state.", "Its volume ends 7% smaller than in the measured structure from which it began. The calculation leaves out thermal and zero-point expansion."]}, "run_times": {"this_property": ["The learned potential PET-OMat, first guess at the structure, which DFT may not use (56 atoms): 26 s on 4 vCPUs (Intel Xeon).", "The learned potential PET-OMat, screening and relaxations of candidate slabs, 5 runs: from 10 s (at most 128 atoms) to 24 min (at most 200 atoms, 6 faces) on 16 vCPUs (AMD EPYC), summing to 64 min.", "r²SCAN+rVV10 relaxation in a fixed cell, 6 runs (4 k-points, cell with vacuum): from 56 s (112 atoms, 9 steps) to 5.2 min (280 atoms, 17 steps) on 16 vCPUs, summing to 12 min.", "r²SCAN+rVV10 single point, 12 runs: from 8 s (56 atoms, 24 k-points) to 1.8 min (280 atoms, 4 k-points, cell with vacuum) on 16 vCPUs, summing to 7.3 min.", "r²SCAN+rVV10 single point with band energies, 5 runs: from 7 s (56 atoms, 12 k-points, bands at 1 k-point) to 3.4 min (280 atoms, 4 k-points, bands at 14 k-points, cell with vacuum) on 16 vCPUs, summing to 7.2 min.", "HSE06 single point with band energies (56 atoms, 24 k-points, bands at 2 k-points): 35 s on 32 vCPUs (AMD EPYC).", "HSE06 single point, 3 runs (cell with vacuum): from 1.9 min to 3.3 min (both of those: 112 atoms, 4 k-points) on 16 vCPUs (Intel Xeon), summing to 7.8 min.", "Together these used 26 vCPU-hours.", "These runs were for 3 cuts of its faces together."]}}